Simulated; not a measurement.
{"formula": "Ba3PuO6", "space_group": "P2_1/c", "property": "magnetic ground state among collinear orders", "method": {"name": "r²SCAN+U (U = 1 eV on Pu)", "program": "dft", "known_error": "Our tests don't give its error for the magnetic order of a compound of Np or Pu, and it can choose the wrong order, or give one to a crystal that really has none."}, "notes": ["The moments are spins alone, and a site's is that within a sphere whose radius is about 0.4 of its atom's shortest bond.", "A label such as O1 counts that element's sites, in the structure's order.", "The values with spin–orbit coupling rest on a further run, with no atom moved and the spins started along c. All the others leave it out. A small change in an actinide's spin doesn't show that the coupling matters little.", "The moments on plutonium are the spins alone, without the orbital moment, which opposes the spin and is usually as large or larger. The real moments on plutonium, and their order, may be quite different, or they may vanish.", "With spin–orbit coupling a gap in r²SCAN+U is usually too narrow, so it needn't be nearer the real one than the gap without."], "caution": "Some of these results are doubtful; see the notes after them.", "structure": {"cell": {"a": 6.288, "b": 6.475, "c": 10.923, "beta": 124.79}, "sites": [["Ba", "2a", 0, 0, 0], ["Ba", "4e", 0.256, 0.0418, 0.7464], ["Pu", "2d", 0.5, 0, 0.5], ["O", "4e", 0.1788, 0.053, 0.2822], ["O", "4e", 0.2736, 0.672, 0.0408], ["O", "4e", 0.395, 0.239, 0.0677]], "relaxed_in": "r²SCAN+U (U = 1 eV on Pu)", "starting_structure": "a guess, made by putting other elements into another crystal's structure, and relaxing or resizing it with learned potentials"}, "values": {"magnetic_order": "antiferromagnetic", "kind_of_order_is_decided_in_this_method": true, "net_moment_μB_per_formula_unit": 0.0, "site_moments_μB": {"Pu": [2.14, -2.14], "O1": [0.08, -0.08], "O2": [0.1, -0.1], "O3": [0.08, -0.08]}, "with_spin_orbit": {"sizes_of_spin_moments_μB": {"Pu": 1.95}}, "without_it_on_the_same_k_points": {"sizes_of_spin_moments_μB": {"Pu": 2.14}}, "list_of_orders": [{"order": "the ground state's order (spins opposed in all of the Pu–Pu pairs at 6.29 Å, none at 6.35 Å, all at 6.38 Å and none at 6.47 Å)", "energy_meV_per_magnetic_atom": -1.3}, {"order": "spins opposed in all of the Pu–Pu pairs at 6.29 Å, all at 6.35 Å, none at 6.38 Å and none at 6.47 Å", "energy_meV_per_magnetic_atom": -1.2}, {"order": "spins opposed in none of the Pu–Pu pairs at 6.29 Å, half at 6.35 Å, half at 6.38 Å and all at 6.47 Å", "energy_meV_per_magnetic_atom": -1.0}, {"order": "spins opposed in all of the Pu–Pu pairs at 6.29 Å, half at 6.35 Å, half at 6.38 Å and none at 6.47 Å", "energy_meV_per_magnetic_atom": -0.8}, {"order": "parallel spins", "energy_meV_per_magnetic_atom": 0}]}, "ground_state": {"method": "r²SCAN+U", "program": "dft", "energy_above_hull_meV_per_atom": 0}, "notes_on_the_results": {"notes": ["By their coarse meshes of k-points, the list's energies can be several meV off.", "Spins are opposed in all of the Pu–Pu pairs at 6.29 Å and in none at 6.35 Å. The spins form alternating (100) layers, 5.2 Å apart. With its spins parallel, the net moment is 2.00 μB per formula unit, which counts the spin outside the spheres too.", "This is the lowest state found from nine collinear starts. The list's distances and energies, per Pu, are from rougher runs with fewer k-points, on the structure relaxed from parallel spins. With the full k-points, and relaxed only where that promised a gain, this state lies 1.3 meV per Pu below parallel spins. Relaxing this order promised next to no gain, so its structure is the one to which the parallel start relaxed. The list leaves out further states, from −0.3 up.", "The electrons with a U may settle in several states, and this is the lowest that a search found in this cell.", "The ground state's band edges weren't searched for again with spin–orbit coupling, so its gap with that may be too wide."]}}